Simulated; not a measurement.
{"material": "amorphous SiO₂/largely crystalline HfO₂ with an oxide layer of 75% Pr and 25% Sc", "family": "dipole layers between amorphous silica and largely crystalline hafnia", "design": {"dopant": "Pr", "codopant": "Sc", "share": 25}, "added_cations_1e14_per_cm2": {"Pr": 5.44, "Sc": 1.81}, "method": "Learned potentials made this structure. NEP89 quenched the two films, and PET-MAD relaxed them, and then, with every mass set to 25 u, melted the middle of the stack at 5000 K, held it at 3200 K for 4.5 ps, cooled it to 1400 K in 9 ps and then to 100 K, and relaxed it. r²SCAN in our DFT code at 500 eV (PAW, Γ point, dipole correction) then relaxed it for up to 12 steps, towards 0.12 eV/Å. Atoms tagged 0 stayed where the potentials put them, and those tagged 2 moved as one body. The undoped stacks' and crystalline oxides' values were calculated beforehand in our DFT code, with the same PAW files. A threshold shift is the vacuum step of a blank, which is the same stack with a layer of HfO₂, less this stack's. The learned potential is poor for open 4f shells, so it melted La in place of Pr, and only the DFT relaxation tells the two apart. There Pr is trivalent, with its 4f electrons held in the core, so their levels are left out of the gap.", "check_against_measurements": "This method missed its check: for six elements, differences between mean shifts were 0.32 V off, where 0.25 was allowed and predicting no change gives 0.44. That supports a large change's direction, and not its size. The other quantities are unchecked. No measured shift was compared for Pr. Measured with Sc alone, in other stacks: −0.05 V for a whole film of its oxide, with fixed charge taken out (Adachi et al., ECS Transactions 11(4), 157, 2007).", "limits": "There is no silicon channel, gate metal or fixed charge, and the layer was put at the interface by hand. The potentials have no explicit long-range electrostatics. PET-MAD's energies favour large dipoles more than r²SCAN's do, so it probably exaggerates differences between layers. The slab's free faces can set its gap. The melt's height is fixed by an assumed volume for each oxide, which the added thickness mostly repeats.", "note": "This is one small glass. Its step scatters from glass to glass by 0.6 to 1.2 V, depending on the layer, so only the mean of many is a prediction. A state's shares are as our DFT code divides it among the atoms, and another division would give other shares.", "caution": "Some of these results are doubtful; see the notes after them.", "zero_of_the_shifts": "The blank only adds HfO₂ to HfO₂, which should shift nothing, yet its vacuum step lies 0.26 ± 0.05 V from that of the stack with no layer, for an unknown cause. So the zero of these shifts is unsure by about that much, and those from the blank were mostly more negative than the measured ones.", "threshold_shift_of_all_cells_V": {"mean": -0.651, "standard_error": 0.072, "cells": 128, "mean_from_the_stack_with_no_layer": -0.387}, "r2SCAN": {"vacuum_step_hafnia_less_silica_eV": 0.269, "slab_gap_eV": 3.769, "highest_filled_state_shares": {"O": 0.95, "Si": 0.0, "Hf": 0.05, "Sc": 0.0, "Pr": 0.0}, "lowest_empty_state_shares": {"O": 0.64, "Si": 0.26, "Hf": 0.0, "Sc": 0.0, "Pr": 0.1}, "threshold_shift_V": -2.124, "largest_force_left_eV_per_angstrom": 0.097, "dopants": {"Pr": {"effective_coordination_number": 5.54, "oxygen_bond_angstrom": 2.432, "share_of_its_oxygens_on_Si": 0.55, "share_of_its_oxygens_on_Hf": 0.41}, "Sc": {"effective_coordination_number": 4.69, "oxygen_bond_angstrom": 2.047, "share_of_its_oxygens_on_Si": 0.3, "share_of_its_oxygens_on_Hf": 0.6}}, "Si_O_Si_bridges": 42, "oxygens_on_one_Si": 12, "O_O_bonds": 0}, "structure_from_the_learned_potentials": {"cell_angstrom": [10.5, 10.5, 29.0], "elements": "O O O O O O O O O O Si O O Si O Si O Si Si Si O O Si O Si Si O O O O O O O O O Si Si Si Si O O O O Si Si Si Si O O O O O O Si O Si Si Si O Si Si O O O Si O O O O O O O Hf O O Hf O O O Hf Hf O Hf O Hf Hf Hf Hf O Hf O O Hf O O O Hf Hf Hf O O O O O O O O O O O O Hf Hf O Hf Hf O O O Hf O O Hf O O O O O Hf O O O O O O Hf O O Hf O O O O Hf O O Sc O O Pr Pr O Sc O Pr O Pr Pr O O O Pr O O", "tags": "00000010100110011001011100111000000101111111001101010010101110101011111111121122221111221121212211222221111222121122121111112121212212212211222211111111111111111111", "positions_angstrom": [[5.554, 1.892, 6.076], [6.562, 4.452, 5.568], [10.26, 9.547, 7.514], [0.335, 1.472, 8.633], [4.855, 10.169, 7.441], [3.696, 0.195, 5.1], [0.307, 9.85, 13.998], [0.95, 10.071, 5.187], [5.658, 5.755, 15.395], [6.982, 8.707, 7.542], [5.445, 3.518, 6.371], [1.877, 5.66, 12.032], [4.267, 0.18, 11.082], [2.313, 3.588, 6.004], [0.058, 5.784, 7.779], [4.263, 6.397, 9.404], [9.942, 8.527, 11.652], [0.138, 5.9, 6.165], [1.889, 1.726, 8.236], [2.931, 6.918, 12.163], [4.656, 7.613, 8.346], [2.769, 5.738, 8.926], [9.613, 9.46, 13.04], [8.095, 4.41, 9.802], [2.177, 0.62, 5.56], [10.296, 10.442, 8.842], [3.342, 2.993, 14.307], [6.782, 6.26, 13.134], [5.757, 3.846, 13.467], [8.821, 9.131, 5.483], [3.919, 3.954, 5.913], [5.776, 3.847, 7.961], [0.394, 7.495, 5.815], [2.238, 0.575, 7.169], [6.264, 9.827, 5.3], [5.785, 10.195, 11.194], [7.304, 8.705, 5.928], [3.234, 1.456, 11.124], [1.086, 5.689, 9.08], [2.066, 8.294, 11.792], [9.219, 2.521, 10.973], [9.175, 0.412, 12.371], [4.029, 6.836, 10.946], [0.457, 5.42, 12.868], [7.601, 5.665, 6.011], [6.919, 4.729, 8.765], [9.516, 4.066, 10.577], [6.096, 9.09, 12.317], [7.612, 5.646, 7.633], [4.191, 2.636, 11.769], [9.173, 5.46, 5.564], [9.641, 5.152, 11.799], [2.057, 3.175, 7.552], [10.387, 9.056, 5.971], [0.875, 9.676, 9.805], [5.102, 0.3, 5.957], [8.532, 1.032, 11.027], [5.566, 8.991, 8.307], [0.42, 4.341, 9.777], [6.564, 5.036, 14.189], [4.644, 2.659, 13.342], [7.103, 7.134, 5.474], [5.162, 1.266, 14.001], [1.957, 2.213, 5.138], [0.82, 8.392, 10.775], [1.336, 4.87, 5.654], [6.054, 9.304, 9.814], [5.761, 5.639, 9.593], [1.974, 1.257, 12.072], [0.678, 7.039, 9.897], [2.828, 1.722, 9.555], [6.906, 0.92, 11.132], [4.827, 2.92, 18.63], [0.515, 4.121, 13.796], [8.206, 6.962, 20.118], [1.296, 7.212, 22.367], [8.11, 7.299, 16.434], [7.905, 4.688, 15.015], [8.296, 5.847, 23.843], [10.047, 4.547, 23.472], [4.799, 1.963, 22.37], [4.799, 5.844, 23.839], [9.896, 5.546, 19.773], [8.33, 1.66, 20.268], [1.416, 2.882, 18.296], [8.349, 8.218, 18.391], [6.545, 9.796, 23.469], [6.549, 4.551, 23.47], [9.027, 4.575, 17.693], [6.564, 0.2, 19.738], [6.545, 8.323, 22.077], [1.046, 4.409, 19.556], [1.296, 1.961, 22.372], [1.343, 6.904, 20.192], [1.295, 8.652, 23.892], [8.294, 0.594, 23.847], [4.723, 8.292, 18.25], [10.066, 0.321, 19.716], [10.044, 9.798, 23.47], [3.047, 3.073, 22.086], [10.047, 3.073, 22.084], [8.293, 8.653, 23.889], [4.8, 3.404, 23.897], [1.258, 7.517, 16.448], [8.333, 9.675, 19.945], [6.505, 4.173, 18.26], [4.757, 6.94, 20.234], [4.793, 0.594, 23.842], [10.047, 8.323, 22.08], [3.046, 8.324, 22.08], [1.238, 9.648, 19.997], [8.296, 7.211, 22.365], [3.06, 5.601, 19.764], [10.022, 1.902, 18.261], [4.796, 7.212, 22.366], [3.048, 4.547, 23.472], [1.344, 1.68, 20.166], [1.297, 5.843, 23.84], [4.782, 9.65, 19.817], [6.42, 5.588, 19.849], [8.916, 0.148, 9.687], [3.16, 6.819, 18.179], [1.268, 8.148, 18.467], [2.906, 9.378, 18.152], [8.297, 3.404, 23.897], [8.258, 4.353, 20.149], [10.044, 5.795, 21.885], [3.1, 1.606, 18.173], [8.297, 1.961, 22.372], [4.778, 1.633, 20.232], [1.296, 3.401, 23.9], [3.039, 0.546, 21.886], [6.279, 6.753, 18.182], [3.046, 5.796, 21.886], [10.042, 0.545, 21.887], [2.989, 0.249, 19.74], [4.796, 8.652, 23.893], [6.544, 0.546, 21.886], [8.219, 2.94, 18.679], [6.624, 9.324, 18.104], [1.293, 0.593, 23.844], [6.548, 5.796, 21.882], [6.549, 3.074, 22.083], [3.045, 9.799, 23.47], [4.734, 3.02, 16.553], [4.634, 8.713, 16.195], [7.2, 5.484, 16.824], [0.213, 6.706, 13.788], [1.278, 3.733, 16.476], [2.224, 8.753, 14.906], [3.382, 4.789, 15.972], [4.786, 4.387, 20.112], [4.131, 1.335, 15.723], [6.6, 1.657, 18.315], [7.602, 7.463, 11.541], [3.177, 4.169, 18.267], [6.311, 8.192, 14.816], [1.068, 1.852, 14.057], [10.044, 9.397, 18.119], [8.346, 8.631, 13.549], [3.546, 7.104, 13.621], [10.206, 5.777, 15.926], [2.415, 0.54, 15.375], [10.063, 6.858, 18.294]]}, "structure_after_r2SCAN": {"cell_angstrom": [10.5, 10.5, 29.0], "elements": "O O O O O O O O O O Si O O Si O Si O Si Si Si O O Si O Si Si O O O O O O O O O Si Si Si Si O O O O Si Si Si Si O O O O O O Si O Si Si Si O Si Si O O O Si O O O O O O O Hf O O Hf O O O Hf Hf O Hf O Hf Hf Hf Hf O Hf O O Hf O O O Hf Hf Hf O O O O O O O O O O O O Hf Hf O Hf Hf O O O Hf O O Hf O O O O O Hf O O O O O O Hf O O Hf O O O O Hf O O Sc O O Pr Pr O Sc O Pr O Pr Pr O O O Pr O O", "tags": "00000010100110011001011100111000000101111111001101010010101110101011111111121122221111221121212211222221111222121122121111112121212212212211222211111111111111111111", "positions_angstrom": [[5.554, 1.892, 6.076], [6.562, 4.452, 5.568], [10.26, 9.547, 7.514], [0.335, 1.472, 8.633], [4.855, 10.169, 7.441], [3.696, 0.195, 5.1], [0.165, 9.773, 13.974], [0.95, 10.071, 5.187], [5.496, 5.491, 15.184], [6.982, 8.707, 7.542], [5.445, 3.518, 6.371], [1.857, 5.627, 11.968], [4.198, 0.006, 10.977], [2.313, 3.588, 6.004], [0.058, 5.784, 7.779], [4.251, 6.396, 9.392], [9.848, 8.496, 11.592], [0.138, 5.9, 6.165], [1.889, 1.726, 8.236], [2.894, 6.898, 12.126], [4.656, 7.613, 8.346], [2.758, 5.736, 8.902], [9.48, 9.391, 13.005], [8.092, 4.368, 9.767], [2.177, 0.62, 5.56], [10.296, 10.442, 8.842], [3.173, 3.088, 13.958], [6.643, 6.083, 12.951], [5.761, 3.567, 13.315], [8.821, 9.131, 5.483], [3.919, 3.954, 5.913], [5.776, 3.847, 7.961], [0.394, 7.495, 5.815], [2.238, 0.575, 7.169], [6.264, 9.827, 5.3], [5.736, 10.122, 11.18], [7.304, 8.705, 5.928], [3.204, 1.318, 11.052], [1.078, 5.668, 9.087], [1.988, 8.258, 11.802], [9.174, 2.491, 10.979], [9.057, 0.347, 12.352], [3.995, 6.841, 10.919], [0.429, 5.404, 12.791], [7.601, 5.665, 6.011], [6.919, 4.729, 8.765], [9.501, 4.026, 10.557], [6.021, 8.996, 12.288], [7.612, 5.646, 7.633], [4.2, 2.459, 11.638], [9.173, 5.46, 5.564], [9.608, 5.177, 11.718], [2.057, 3.175, 7.552], [10.387, 9.056, 5.971], [0.854, 9.651, 9.799], [5.102, 0.3, 5.957], [8.462, 1.004, 11.008], [5.566, 8.991, 8.307], [0.407, 4.3, 9.749], [6.46, 4.833, 13.98], [4.517, 2.506, 13.247], [7.103, 7.134, 5.474], [4.919, 1.075, 13.894], [1.957, 2.213, 5.138], [0.758, 8.369, 10.767], [1.336, 4.87, 5.654], [6.099, 9.241, 9.805], [5.773, 5.661, 9.581], [1.904, 1.129, 11.937], [0.645, 7.018, 9.882], [2.864, 1.671, 9.491], [6.836, 0.868, 11.095], [4.562, 2.551, 18.411], [0.408, 4.096, 13.703], [7.95, 6.606, 19.931], [1.028, 6.856, 22.128], [7.874, 7.044, 16.179], [7.814, 4.514, 14.798], [8.027, 5.49, 23.604], [9.778, 4.191, 23.233], [4.53, 1.607, 22.131], [4.53, 5.487, 23.6], [9.601, 5.175, 19.537], [8.037, 1.319, 20.015], [1.158, 2.504, 18.084], [8.036, 7.872, 18.201], [6.276, 9.44, 23.23], [6.28, 4.194, 23.231], [8.765, 4.26, 17.471], [6.308, -0.126, 19.521], [6.276, 7.967, 21.838], [0.718, 4.051, 19.287], [1.027, 1.605, 22.132], [1.169, 6.57, 19.877], [1.026, 8.296, 23.653], [8.026, 0.238, 23.608], [4.515, 7.984, 18.027], [9.774, 0.006, 19.493], [9.776, 9.441, 23.231], [2.779, 2.716, 21.847], [9.778, 2.717, 21.845], [8.025, 8.296, 23.65], [4.531, 3.047, 23.658], [1.132, 7.095, 16.355], [8.068, 9.32, 19.74], [6.22, 3.86, 17.984], [4.51, 6.615, 19.991], [4.524, 0.238, 23.603], [9.778, 7.967, 21.841], [2.778, 7.968, 21.841], [0.935, 9.324, 19.785], [8.027, 6.855, 22.126], [2.874, 5.29, 19.479], [9.729, 1.571, 18.036], [4.527, 6.855, 22.126], [2.779, 4.191, 23.233], [1.06, 1.332, 19.935], [1.028, 5.486, 23.601], [4.532, 9.296, 19.597], [6.171, 5.239, 19.622], [8.897, 0.16, 9.652], [3.342, 6.259, 17.758], [0.872, 7.859, 18.262], [2.643, 8.886, 17.989], [8.029, 3.048, 23.658], [7.972, 3.986, 19.904], [9.775, 5.438, 21.646], [2.836, 1.18, 17.996], [8.028, 1.604, 22.133], [4.533, 1.269, 20.008], [1.027, 3.045, 23.661], [2.77, 0.189, 21.646], [6.19, 6.494, 18.009], [2.778, 5.44, 21.647], [9.773, 0.189, 21.648], [2.718, -0.143, 19.541], [4.527, 8.295, 23.654], [6.275, 0.189, 21.647], [7.936, 2.6, 18.414], [6.375, 9.033, 17.881], [1.025, 0.236, 23.605], [6.279, 5.439, 21.643], [6.28, 2.718, 21.844], [2.776, 9.442, 23.231], [4.446, 2.543, 16.359], [4.472, 8.871, 15.981], [7.016, 5.201, 16.616], [0.194, 6.687, 13.713], [1.04, 3.322, 16.233], [1.993, 8.524, 14.818], [3.216, 4.455, 15.874], [4.543, 4.045, 19.881], [4.173, 0.637, 15.713], [6.33, 1.308, 18.063], [7.551, 7.409, 11.464], [2.874, 3.742, 18.115], [6.128, 7.936, 14.63], [1.104, 1.786, 13.971], [9.753, 9.098, 17.883], [8.227, 8.514, 13.476], [3.516, 7.106, 13.579], [10.034, 5.445, 15.738], [2.376, 0.314, 15.193], [9.741, 6.538, 18.084]]}, "notes_on_the_results": {"known_limit": "Where our DFT code holds a lanthanide's 4f shell in the core, it uses pslibrary's PAW files with an added f projector. That projector was set by agreement with VASP, so a repeat in VASP isn't wholly independent. "}, "run_times": ["melt and quench of 2 cells with the learned potential PET-MAD, 64 runs (164 atoms): 2,229 to 6,141 s each on 4 vCPUs (AMD EPYC, Intel Xeon).", "r²SCAN relaxation in our DFT code, 128 runs (164 atoms): 141 to 1,591 s each on 16 vCPUs (AMD EPYC, Intel Xeon).", "HSE06 single point in our DFT code, 4 runs (164 atoms): 401 to 1,098 s each on 16 vCPUs (AMD EPYC, Intel Xeon)."]}